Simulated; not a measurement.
{"formula": "CaCuGe", "space_group": "Pnma", "property": "orbital make-up of the electronic states", "method": {"name": "r²SCAN, with Löwdin's projections of the states", "program": "our DFT code", "known_error": "In our tests on 61 crystals, our DFT code and VASP agreed within 0.05 eV on a centre and 1 point on a share nine times in ten, but another choice of orbitals often changes a share by 10 to 60% of itself, and typically moves a centre by 0.1 eV, or by 0.3 for an early metal's d and 0.7 for a metal's p."}, "notes": ["Our DFT code projects the states on free atoms' orbitals, made orthogonal by Löwdin's method, and our own script averages over energy, so counts and shares are approximate.", "A shell's centre is the mean energy of the middle 80% of its filled states, over all its element's atoms, and its marks are the means around their 10% and 90% points. Its count includes its share of the bonds, so a formally empty shell has one too.", "Energies are from the Fermi level, and states are counted down to −12 eV, or −17 for Ge 4s and Ge 4p. A shell may have gaps between its marks, so its centre is a mean and needn't be a level. Weight in a distant band can pull a mark far out, and the centre too.", "Densities of states are of both spins, and are converged to about 5%, except beside narrow peaks and in dips. Those at the Fermi level are averaged over about 0.1 eV, so beside a steep edge they take in its tail.", "The rest of the states lies in shells that aren't named, such as most elements' outer s, or in no orbital, as between the atoms. Most metals' empty p shells aren't projected on, so their neighbours' counts and shares take in part of that weight.", "The empty d shell of Ca is projected on for the shares, and not for the counts.", "The d shell of Ca is wide enough to take in part of the neighbours' states, so its weight at the Fermi level can be too high."], "structure": {"cell": {"a": 21.262, "b": 4.333, "c": 7.425}, "sites": [["Ca", "4c", 0.0017, 0.25, 0.2146], ["Ca", "4c", 0.1662, 0.25, 0.2933], ["Ca", "4c", 0.3331, 0.25, 0.2066], ["Cu", "4c", 0.0973, 0.25, 0.9154], ["Cu", "4c", 0.2354, 0.25, 0.9135], ["Cu", "4c", 0.4368, 0.25, 0.9199], ["Ge", "4c", 0.0689, 0.25, 0.5919], ["Ge", "4c", 0.2698, 0.25, 0.5826], ["Ge", "4c", 0.3981, 0.25, 0.5852]], "relaxed_in": "r²SCAN", "starting_structure": "a measured one from the Crystallography Open Database"}, "values": {"filled_shells": {"Cu 3d": {"electrons_per_atom": 9.8, "centre_eV": -3.11, "lower_mark_eV": -3.7, "upper_mark_eV": -2.3}, "Ge 4s": {"electrons_per_atom": 1.6, "centre_eV": -8.54, "lower_mark_eV": -10.0, "upper_mark_eV": -4.1}, "Ge 4p": {"electrons_per_atom": 3.8, "centre_eV": -2.49, "lower_mark_eV": -4.7, "upper_mark_eV": -0.6}}, "states_at_the_fermi_level_per_eV_per_atom": 0.28, "mean_states_per_eV_per_atom_in_ranges_from_the_fermi_level": {"−1.5 to 0 eV": 0.45, "−0.3 to 0 eV": 0.31, "0 to 0.3 eV": 0.21, "0 to 1.5 eV": 0.31}, "shares_at_the_fermi_level_percent": {"Ge 4p": 49, "Ca 3d": 26, "Cu 3d": 13, "Ge 4s": 2, "the rest": 9}, "states_at_the_fermi_level_per_eV_per_atom_of_its_element": {"Ca 3d": 0.22, "Cu 3d": 0.11, "Ge 4s": 0.018, "Ge 4p": 0.42}}, "ground_state": {"method": "r²SCAN", "program": "our DFT code", "energy_above_hull_meV_per_atom": 0, "magnetic_order": "none"}, "notes_on_the_results": {"notes": ["Within 1.5 eV of the Fermi level the density of states, per eV and atom and averaged over about 0.1 eV, is highest (0.66) at the lower end of that range. Within 1.5 eV of the Fermi level it is lowest (0.15) at +0.30 eV.", "The remaining notes are on the crystal's structure and ground state.", "The crystal's relaxation began in space group Pna2_1 with 36 atoms in the primitive cell, and ended within 0.03 Å of the higher symmetry of space group Pnma."]}, "run_times": {"this_property": ["Our DFT code, r²SCAN single point with density of states, 2 runs (36 atoms, 120 k-points, 540-point k-mesh for the density of states): 4.7 to 5.3 min each on 16 vCPUs (AMD EPYC).", "Of these, the runs added for the analysis of the shells (methods run: r²SCAN) used 85 vCPU-minutes.", "Of these, the runs added for the analysis of the Fermi level (methods run: r²SCAN) used 75 vCPU-minutes.", "A calculation may also rest on runs that weren't added for it."]}}